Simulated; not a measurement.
{"formula": "Zr5Te4", "space_group": "I4/m", "property": "thermal expansion", "method": {"name": "the quasi-harmonic approximation to first order (Grüneisen's relation), by finite displacements in r²SCAN", "program": "The DFT code for the forces and stresses, with our own scripts for the phonons and their sums", "known_error": "In our test of r²SCAN on 24 metals, mostly elements, the mean coefficient near 300 K was typically 10% from the measured one, and nine in ten were within 27%, while along an axis r²SCAN and PBEsol differed by up to 7 × 10⁻⁶/K in seven metals, and by 17 in a layered one."}, "notes": ["The phonons are frozen waves at 2 special wavevectors, in supercells of up to 18 atoms, with the crystal pulled and pushed by up to 0.8%.", "The modes and the stiffness are kept as at 0 K, so above 300 K a real crystal's coefficient usually rises further than these do.", "The full quasi-harmonic approximation, which lets the crystal soften as it swells, is no surer than the first order. Here the full approximation takes each frequency as a straight line in the strain. In our test on seven cubic crystals, a fifth to a third of its rise over the first-order value came from that simplification.", "In our test, a finer set of wavevectors typically moved the Grüneisen parameter of a group of modes by under 0.1, but by up to 0.4, and its mean frequency by up to 6%.", "The listed modes are at the volume of 0 K, and their Grüneisen parameters are for pressure from all sides. A single mode's is less sure than a group's, above all at a low frequency.", "In a metal the axes are much less sure than their mean.", "Left out are defects, melting and other changes of phase, and any anharmonicity beyond the modes' shift with strain.", "A mean coefficient is over the directions, and at one temperature unless a range is named. The bulk moduli are Reuss's bound. Those at 0 and 300 K are the static lattice's at those temperatures' volumes, so they have only the softening that comes from swelling. The modes are grouped by frequency, and their Grüneisen parameters are weighted by heat capacity. Those, the thermal pressures and any compliances are at the volume of 0 K with zero-point motion, and the mean coefficient is the thermal pressure over three times the modulus there.", "Wavevectors q are in the reciprocal axes of the conventional cell.", "The values leave out spin–orbit coupling."], "structure": {"cell": {"a": 10.862, "c": 3.882}, "sites": [["Zr", "2a", 0, 0, 0], ["Zr", "8h", 0.3091, 0.3691, 0], ["Te", "8h", 0.0529, 0.2794, 0]], "relaxed_in": "r²SCAN", "starting_structure": "a measured one from the Crystallography Open Database"}, "values": {"mean_linear_expansion_at_300_K_1e-6_per_K": 10.9, "expansion_by_axis_at_300_K_1e-6_per_K": {"a": 9.8, "b": 9.8, "c": 13.0}, "thermal_pressure_by_axis_at_300_K_MPa_per_K": {"a": 2.2, "b": 2.2, "c": 2.5}, "compliances_at_0_K_per_TPa": {"S11 + S12": 7.86, "S13": -3.1, "S33": 10.7}, "mean_linear_expansion_by_temperature_1e-6_per_K": {"100 K": 8.2, "200 K": 10.3, "300 K": 10.9, "400 K": 11.1, "500 K": 11.3, "700 K": 11.4, "1000 K": 11.6, "1300 K": 11.8}, "mean_linear_expansion_from_300_to_1000_K_1e-6_per_K": 11.4, "fully_quasi_harmonic_expansion_at_300_K_1e-6_per_K": 11.5, "electrons_part_of_expansion_1e-6_per_K": 0.1, "mean_gruneisen_parameter_at_300_K": 1.47, "mean_frequency_by_third_of_the_modes_cm-1": {"lowest": 83, "middle": 144, "highest": 193}, "gruneisen_parameter_by_third_of_the_modes": {"lowest": 1.6, "middle": 1.5, "highest": 1.3}, "part_of_mean_expansion_by_third_of_the_modes_1e-6_per_K": {"lowest": 4.0, "middle": 3.8, "highest": 3.0}, "thermal_pressure_at_300_K_MPa_per_K": 2.3, "zero_point_swelling_percent_of_volume": 0.32, "volume_at_300_K_Å3_per_atom": 25.71, "density_at_300_K_g_per_cm3": 6.94, "static_bulk_modulus_GPa": 72, "bulk_modulus_at_0_K_GPa": 71, "bulk_modulus_at_300_K_GPa": 69, "heat_capacity_at_constant_pressure_at_300_K_J_per_K_mol_atoms": 24.7, "specific_heat_at_300_K_J_per_g_K": 0.23, "electrons_part_of_heat_capacity_J_per_K_mol_atoms": 0.4, "calculated_wavevectors": [{"at": "q = (1/2, 1/2, 0)", "percent_of_zone": 50.0, "modes_as_cm-1_and_gruneisen_parameter": [[34, 1.2], [41, 1.7], [55, 2.3], [71, 1.8], [82, 1.2], [91, 1.0], [98, 1.4], [102, 1.6], [104, 1.0], [118, 1.7], [119, 1.3], [121, 1.3], [132, 1.4], [146, 1.9], [149, 1.8], [158, 1.6], [173, 1.23], [173, 1.76], [173, 1.35], [180, 0.96], [190, 1.26], [196, 1.52], [198, 1.2], [202, 0.89], [205, 1.41], [205, 1.04], [209, 1.29]]}, {"at": "q = (1/2, 0, 1/2)", "percent_of_zone": 50.0, "modes_as_cm-1_and_gruneisen_parameter": [[62, 3.3], [73, 1.5], [82, 1.9], [90, 0.9], [91, 1.8], [95, 1.7], [105, 1.3], [107, 1.7], [108, 1.4], [119, 1.2], [122, 1.5], [126, 1.5], [136, 1.6], [146, 1.8], [157, 1.4], [157, 2.0], [164, 1.5], [172, 1.43], [174, 1.44], [175, 1.59], [178, 1.63], [186, 1.47], [196, 1.32], [197, 1.33], [198, 0.87], [199, 0.92], [207, 1.36]]}]}, "measured": ["Measured: volume 24.74 Å³/atom (293 K, diffraction)."], "ground_state": {"method": "r²SCAN", "program": "dft", "energy_above_hull_meV_per_atom": 0, "magnetic_order": "none"}, "notes_on_the_results": {"notes": ["The wavevectors were chosen by the learned potentials PET-OMAD and PET-MAD, which give 7.4 and 11.1 × 10⁻⁶/K for the mean coefficient, on structures that the potentials relaxed and DFT didn't. To judge by them, this set may miss the mean coefficient by 0.5 × 10⁻⁶/K, and an axis by 0.6.", "No mode at these wavevectors has a negative Grüneisen parameter.", "In DFT the crystal has no imaginary mode at the wavevectors that were calculated for these numbers, near the volume that zero-point motion gives it. The electrons are smeared by 0.25 eV, which can hide an instability that comes from states near the Fermi level. The crystal is stable throughout the zone in the learned potentials PET-OMAD, PET-MAD and PET-OMat, on structures that the potentials relaxed and DFT didn't.", "A separate calculation of its harmonic spectrum, by frozen waves, found no imaginary mode at its own wavevectors."]}, "run_times": {"this_property": ["The learned potential PET-OMAD, relaxation, and quasi-harmonic phonons in supercells (9-atom unit cell): 85 s on 4 vCPUs (Intel Xeon).", "The learned potential PET-MAD, relaxation, and quasi-harmonic phonons in supercells (9-atom unit cell): 2.2 min on 4 vCPUs (Intel Xeon).", "The learned potential PET-OMat, relaxation, and quasi-harmonic phonons in supercells (9-atom unit cell): 75 s on 4 vCPUs (Intel Xeon).", "r²SCAN single point, 18 runs (9 atoms, 324 k-points): 16 to 36 s each on 4 vCPUs (AMD EPYC), summing to 7.7 min.", "r²SCAN single point, 100 runs (18 atoms): from 25 s (72 k-points) to 55 s (80 k-points) on 16 vCPUs (AMD EPYC), summing to 54 min.", "Together these used 15 vCPU-hours."]}}